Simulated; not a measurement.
{"formula": "Cu2Al2Se3S", "space_group": "C2", "property": "refractive index and optical absorption", "method": {"name": "r²SCAN by independent particles, moved to HSE06's gap, without excitons, local fields, phonons or spin–orbit coupling", "program": "dft", "known_error": "In our tests on 54 crystals with direct gaps over 1.2 eV, it missed the refractive index measured below the gap by 3% on average, while Abbe numbers were about a quarter too high, and absorption near the edge was often only half the measured."}, "notes": ["The onsets share the error of HSE06's gap. In our tests on 80 compounds of Cu or Ag, HSE06 missed the measured gap by 0.35 eV on average, and was usually too narrow.", "The remaining notes are on the crystal's structure and ground state.", "r²SCAN puts Cu's and Ag's filled d levels too high, so such a compound's gap is typically 0.6 to 1.1 eV too narrow, and can close."], "values": {"refractive_index_at_long_wavelengths": 2.49, "electronic_permittivity": 6.19, "refractive_index_at_589_nm": 2.65, "refractive_index_at_589_nm_by_polarisation": {"at 11° from a": 2.63, "along b": 2.65, "at 37° from c": 2.67}, "birefringence_at_long_wavelengths": 0.033, "birefringence_at_589_nm": 0.039, "abbe_number": null, "onset_of_direct_absorption_at_1_per_μm_eV": 2.64, "onset_above_band_gap_eV": 0.18, "onset_of_direct_absorption_at_10_per_μm_eV": 3.73, "direct_absorption_at_589_nm_per_μm": 0, "efficiency_of_an_ideal_solar_cell_0.5_μm_thick_by_direct_absorption_percent": 9.9}, "structure": {"cell": {"a": 12.183, "b": 5.519, "c": 5.516, "beta": 116.53}, "sites": [["Cu", "4c", 0.1179, 0, 0.8518], ["Al", "4c", 0.1226, 0.4793, 0.3786], ["Se", "2a", 0, 0.7332, 0], ["Se", "4c", 0.2502, 0.734, 0.7502], ["S", "2b", 0, 0.2471, 0.5]], "relaxed_in": "r²SCAN", "starting_structure": "a calculated one from the Open Quantum Materials Database"}, "ground_state": {"method": "r²SCAN", "program": "dft", "energy_above_hull_meV_per_atom": 4, "magnetic_order": "none"}, "notes_on_the_results": {"notes": ["Every transition is moved up by 0.79 eV, which makes the least direct gap 2.47 eV, as in HSE06. That is also its band gap.", "The transition across r²SCAN's least direct gap, at Γ, is allowed: its Kane energy 2|p|²/m is 1.7 eV, as a mean over polarisations.", "Some polarisation reaches 1 per μm at 2.50 eV, and at 2.71 eV all of them do, a spread of 0.21 eV.", "Up to 9 eV, the mean ε₂, smoothed, has peaks of 8.4 at 5.2 eV and 11 at 7.7 eV.", "The mean index rises by 0.1651 from 656 to 486 nm, for an Abbe number of 10.0, which doesn't count, since the crystal absorbs at or near those wavelengths.", "Sunlight (AM1.5G) offers 6.6 mA/cm² above the band gap of 2.47 eV, of which a film 500 nm thick on a mirror, with no reflection at its front, absorbs 5.0. With only the radiative loss of a perfect absorber with that gap, a film's efficiency would be 9.9%."]}, "run_times": {"this_property": ["HSE06 single point with band energies (8 atoms, 60 k-points, bands at 2 k-points): 46 s on 16 vCPUs (AMD EPYC).", "r²SCAN single point with independent-particle optics, 2 runs (8 atoms, 96 k-points): 10 s (1 k-point for the optics, 14 empty bands) and 2.8 min (33 empty bands) on 4 vCPUs (AMD EPYC).", "Together these used 24 vCPU-minutes."]}}